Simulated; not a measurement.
{"material": "amorphous B₀.₇Hf₀.₃O₁N₀.₄₃ on monolayer MoS₂", "family": "amorphous insulators on monolayer channels", "design": {"channel": "MoS2", "host": "B", "guest": "Hf", "share": 0.3, "nitrogen": 0.3}, "what": "one periodic stack of amorphous B₀.₇Hf₀.₃O₁N₀.₄₃ and monolayer MoS₂, with two interfaces", "formula": "Hf17Mo12B39H8N25O59S24", "method": "A stack is periodic, with one perfect trigonal prismatic sheet of 12 formula units between the two faces of a film of the insulator. The film was melted and quenched alone by the learned potential PET-MAD, with every mass set to 25 u, and four hydrogens on each face, which extra anions balance (two H₂O in an oxide). Restraints kept it within 21 Å, the anions apart, and each hydrogen on an anion near its face. That potential, with D3's dispersion, laid the sheet on the film and set the stack's height. Then r²SCAN+rVV10 relaxed its atoms for up to about eight steps at Γ, and r²SCAN at one other k-point lined up the sheet and the film's middle by the potentials at their atoms. The insulator's edges are medians over 6 cells of the glass alone, which PET-MAD quenched and r²SCAN relaxed. They are from PBE0 with 1/ε∞ of exact exchange, in one snapshot of PET-MAD's zero-point and 300 K vibrations. The sheet is cut from the 2H crystal, as r²SCAN+rVV10 relaxes that. Its edges are the free sheet's in HSE06, each moved as spin–orbit coupling moves r²SCAN's. The code is our DFT code, but for the crystal, the spin–orbit shifts and the glass's ε∞, which are VASP's.", "check_against_measurements": {"summary": "This method failed its check, against 20 barriers for holes by photoemission on MoS₂ and WS₂ of one or more layers. A change of insulator was 1.31 eV off (root mean square), where 0.5 was allowed and predicting no change gives 1.28. The values were 1.0 eV off, and the worst, one each of TiO₂ and ZnO, 2.5 eV. Three changes of channel on silica were 0.95 eV off, against 0.57. Six conduction edges by internal photoemission were from 0.4 eV too low to 1.4 eV too high. These figures are from before hydrogen was tethered to the anions in the melt. The channel's gap, which the barrier for electrons subtracts, is unchecked, as are the density, the permittivity and the bonds.", "properties": {}}, "caveats": ["The barriers rest on the dipoles of the film's faces, which the potential and the assumed amount of hydrogen set, and the standard errors leave that out. The potential feels no long-range field, and nothing keeps a film unpolarised. So a stack's barriers are for the film's middle, between faces whose own can differ by 2 eV. An insulator that is grown on a sheet may meet it quite differently, and its screening of the sheet's gap isn't included.", "A stack has a gap if r²SCAN gives it over 0.3 eV at its one k-point. The others are averaged in, and the mean is unsound if they are the majority.", "By our own rule, a cell is partly crystallised if its cations' strongest Bragg peak is over half a perfect crystal's. Glassy ones have 0.15 to 0.4 of it, and some lie between.", "The hybrid's gaps of these glasses can miss those of real films by about 2 eV either way. Silica's is 9.9 eV against a measured 8.9 (Afanas'ev and Stesmans, 2000).", "The quick quench leaves defects in some films, such as molecules of water, or silicon with under four anions."], "this_stack": {"electron_barrier_ev": 2.686, "hole_barrier_ev": 1.655, "r2scan_gap_at_one_k_point_ev": 1.961}, "mean_of_all_stacks": {"electron_barrier_ev": 2.677, "hole_barrier_ev": 1.661, "percent_with_a_gap": 100.0}, "partly_crystallised": false, "strongest_bragg_peak_of_the_cations": 0.134, "closest_pair_across_without_hydrogen": {"atoms": "S–O", "angstrom": 3.12}, "hydrogens_on_no_anion": 0, "oxygens_with_two_or_more_hydrogens": 0, "quench_ps": 14.7, "structure_from_learned_potential": {"lattice_angstrom": [[11.0, 0.0, 0.0], [-5.5, 9.526, 0.0], [0.0, 0.0, 26.005]], "sites_fractional": [["Mo", 0.1558, 0.6565, 0.0573], ["S", 0.8253, 0.325, 0.997], ["S", 0.8238, 0.3247, 0.1165], ["Mo", 0.3235, 0.9904, 0.0566], ["S", 0.9909, 0.6574, 0.9971], ["S", 0.9899, 0.6581, 0.1167], ["Mo", 0.1571, 0.1576, 0.0564], ["S", 0.8256, 0.8248, 0.9959], ["S", 0.824, 0.8253, 0.1152], ["Mo", 0.3228, 0.4903, 0.0562], ["S", 0.9916, 0.1588, 0.9963], ["S", 0.9902, 0.1564, 0.1164], ["Mo", 0.4896, 0.8232, 0.0554], ["S", 0.1553, 0.4896, 0.9977], ["S", 0.1571, 0.4902, 0.1168], ["Mo", 0.4905, 0.3242, 0.0561], ["S", 0.1587, 0.9921, 0.9966], ["S", 0.1577, 0.9915, 0.1161], ["Mo", 0.6574, 0.6575, 0.0554], ["S", 0.3232, 0.3247, 0.9965], ["S", 0.3238, 0.3246, 0.1161], ["Mo", 0.8251, 0.9915, 0.0556], ["S", 0.4892, 0.6564, 0.9956], ["S", 0.4903, 0.6574, 0.115], ["Mo", 0.6582, 0.1577, 0.0563], ["S", 0.3206, 0.8221, 0.9972], ["S", 0.3248, 0.8245, 0.1164], ["Mo", 0.8245, 0.4912, 0.0565], ["S", 0.4908, 0.1566, 0.9971], ["S", 0.4912, 0.158, 0.1161], ["Mo", 0.9916, 0.8245, 0.0563], ["S", 0.6579, 0.4902, 0.996], ["S", 0.6571, 0.4919, 0.1157], ["Mo", 0.9901, 0.3233, 0.0571], ["S", 0.6582, 0.9913, 0.9961], ["S", 0.6564, 0.9886, 0.1146], ["B", 0.186, 0.4941, 0.84], ["O", 0.4735, 0.7871, 0.6888], ["N", 0.7542, 0.0959, 0.2288], ["O", 0.3835, 0.7544, 0.4796], ["N", 0.6024, 0.987, 0.549], ["O", 0.9146, 0.8893, 0.3557], ["Hf", 0.3493, 0.8675, 0.6667], ["N", 0.4387, 0.0135, 0.6065], ["N", 0.3131, 0.5897, 0.2495], ["B", 0.5454, 0.7439, 0.343], ["N", 0.2244, 0.5069, 0.5979], ["O", 0.7297, 0.8109, 0.418], ["N", 0.0388, 0.3777, 0.8433], ["O", 0.1605, 0.6955, 0.6652], ["B", 0.4007, 0.6392, 0.482], ["O", 0.8178, 0.3346, 0.7619], ["O", 0.7565, 0.6143, 0.5532], ["B", 0.5856, 0.0621, 0.5918], ["O", 0.7035, 0.987, 0.8615], ["Hf", 0.1456, 0.6233, 0.4595], ["B", 0.3788, 0.0347, 0.7473], ["O", 0.4234, 0.6522, 0.3553], ["B", 0.6465, 0.5389, 0.5866], ["B", 0.4566, 0.1494, 0.4611], ["B", 0.8411, 0.5803, 0.3876], ["N", 0.6782, 0.8384, 0.3297], ["B", 0.1966, 0.3716, 0.6095], ["B", 0.8233, 0.4171, 0.7227], ["O", 0.6151, 0.4102, 0.6046], ["O", 0.9571, 0.5278, 0.492], ["O", 0.1183, 0.0718, 0.4068], ["B", 0.6871, 0.9414, 0.5342], ["B", 0.8168, 0.6808, 0.8031], ["Hf", 0.6092, 0.2438, 0.3499], ["O", 0.9667, 0.8275, 0.5137], ["B", 0.2512, 0.3812, 0.4672], ["Hf", 0.9644, 0.6489, 0.5478], ["O", 0.7708, 0.7435, 0.2325], ["Hf", 0.738, 0.7081, 0.4802], ["O", 0.6863, 0.1801, 0.615], ["O", 0.3806, 0.7469, 0.5968], ["N", 0.7164, 0.7078, 0.779], ["O", 0.3599, 0.2019, 0.6407], ["O", 0.567, 0.5992, 0.6001], ["O", 0.7606, 0.8903, 0.5205], ["B", 0.7311, 0.3972, 0.2592], ["O", 0.4165, 0.1424, 0.3199], ["O", 0.4023, 0.2236, 0.8905], ["B", 0.6733, 0.602, 0.2395], ["B", 0.0147, 0.7384, 0.8592], ["O", 0.2688, 0.4984, 0.7987], ["O", 0.9669, 0.0238, 0.2654], ["Hf", 0.4258, 0.6095, 0.6397], ["O", 0.0771, 0.0743, 0.4972], ["B", 0.0183, 0.6025, 0.6629], ["O", 0.8977, 0.1355, 0.8112], ["B", 0.5833, 0.968, 0.8776], ["B", 0.9287, 0.9211, 0.6754], ["O", 0.1602, 0.808, 0.45], ["B", 0.6279, 0.3985, 0.4285], ["B", 0.7817, 0.1873, 0.2699], ["N", 0.511, 0.0667, 0.7189], ["N", 0.525, 0.5605, 0.2421], ["O", 0.1399, 0.0853, 0.7372], ["Hf", 0.6026, 0.4924, 0.7527], ["O", 0.5253, 0.5921, 0.7065], ["B", 0.108, 0.1359, 0.4507], ["O", 0.5451, 0.7879, 0.2282], ["N", 0.4615, 0.9473, 0.8902], ["O", 0.0572, 0.5385, 0.296], ["O", 0.7874, 0.8453, 0.6734], ["N", 0.7132, 0.4992, 0.2471], ["N", 0.1249, 0.5699, 0.3842], ["B", 0.0155, 0.9634, 0.5299], ["O", 0.3785, 0.071, 0.7971], ["B", 0.0681, 0.9851, 0.2628], ["O", 0.935, 0.7759, 0.8286], ["O", 0.4038, 0.3292, 0.7173], ["N", 0.7246, 0.4437, 0.385], ["B", 0.6025, 0.0406, 0.7438], ["O", 0.1177, 0.2809, 0.7215], ["B", 0.2806, 0.0444, 0.32], ["B", 0.4449, 0.315, 0.8547], ["Hf", 0.0304, 0.1263, 0.3387], ["O", 0.9562, 0.6413, 0.3526], ["O", 0.3636, 0.3664, 0.4777], ["Hf", 0.6506, 0.7965, 0.7282], ["N", 0.18, 0.7026, 0.5502], ["B", 0.0803, 0.1508, 0.7073], ["O", 0.1664, 0.3217, 0.3294], ["N", 0.2451, 0.5994, 0.8774], ["N", 0.6197, 0.4907, 0.4637], ["Hf", 0.2212, 0.5185, 0.3211], ["B", 0.8029, 0.1333, 0.3639], ["Hf", 0.3751, 0.887, 0.536], ["O", 0.1821, 0.0746, 0.2947], ["O", 0.6901, 0.3957, 0.7045], ["Hf", 0.2626, 0.327, 0.7776], ["O", 0.6794, 0.1229, 0.3752], ["B", 0.779, 0.8477, 0.3703], ["N", 0.7367, 0.2873, 0.2813], ["O", 0.2641, 0.5137, 0.4722], ["N", 0.1465, 0.8465, 0.8796], ["O", 0.8522, 0.1583, 0.3119], ["N", 0.4699, 0.3942, 0.8142], ["O", 0.3028, 0.3846, 0.6465], ["B", 0.7635, 0.0415, 0.8131], ["B", 0.136, 0.9635, 0.7175], ["O", 0.0101, 0.8681, 0.6944], ["O", 0.0619, 0.8759, 0.2383], ["N", 0.5152, 0.6234, 0.4909], ["O", 0.1327, 0.2728, 0.4485], ["N", 0.0003, 0.0723, 0.6633], ["O", 0.892, 0.1146, 0.3933], ["Hf", 0.3367, 0.019, 0.869], ["O", 0.1038, 0.2419, 0.5914], ["Hf", 0.5622, 0.2437, 0.647], ["O", 0.9443, 0.584, 0.619], ["Hf", 0.7385, 0.9021, 0.2516], ["B", 0.0426, 0.5789, 0.3437], ["B", 0.3529, 0.2999, 0.6677], ["O", 0.9707, 0.6012, 0.8691], ["B", 0.4957, 0.487, 0.4789], ["N", 0.2573, 0.9509, 0.7175], ["B", 0.0412, 0.1072, 0.6108], ["B", 0.4592, 0.6457, 0.2378], ["O", 0.8688, 0.6797, 0.4252], ["O", 0.1328, 0.2176, 0.8329], ["O", 0.7855, 0.5409, 0.7963], ["N", 0.5292, 0.2464, 0.4272], ["O", 0.3892, 0.0496, 0.4924], ["O", 0.2203, 0.9219, 0.3462], ["N", 0.6742, 0.9881, 0.767], ["B", 0.0228, 0.2438, 0.8321], ["O", 0.95, 0.5211, 0.7053], ["Hf", 0.0647, 0.8521, 0.3961], ["O", 0.7117, 0.2797, 0.8723], ["O", 0.0102, 0.991, 0.5809], ["Hf", 0.8723, 0.418, 0.8329], ["B", 0.2413, 0.6373, 0.5812], ["H", 0.9656, 0.8089, 0.2276], ["H", 0.2733, 0.6464, 0.2331], ["H", 0.459, 0.4567, 0.2472], ["H", 0.7025, 0.1067, 0.1986], ["H", 0.7055, 0.2769, 0.9093], ["H", 0.1879, 0.5999, 0.9073], ["H", 0.3412, 0.6844, 0.875], ["H", 0.1783, 0.795, 0.9043]]}, "structure_after_r2scan": {"lattice_angstrom": [[11.0, 0.0, 0.0], [-5.5, 9.526, 0.0], [0.0, 0.0, 26.005]], "sites_fractional": [["Mo", 0.0866, 0.6171, 0.058], ["S", 0.7537, 0.2846, 0.9978], ["S", 0.7537, 0.2843, 0.1174], ["Mo", 0.2532, 0.9501, 0.0578], ["S", 0.9208, 0.6183, 0.9977], ["S", 0.9201, 0.6176, 0.1182], ["Mo", 0.0882, 0.1186, 0.0571], ["S", 0.7548, 0.785, 0.9974], ["S", 0.7537, 0.7854, 0.1173], ["Mo", 0.2542, 0.4513, 0.0571], ["S", 0.9214, 0.1184, 0.997], ["S", 0.9228, 0.1188, 0.1173], ["Mo", 0.4208, 0.7837, 0.0575], ["S", 0.0869, 0.4513, 0.9974], ["S", 0.0876, 0.4505, 0.1177], ["Mo", 0.4208, 0.2845, 0.0569], ["S", 0.0867, 0.9508, 0.9978], ["S", 0.0874, 0.952, 0.1177], ["Mo", 0.5872, 0.6179, 0.0573], ["S", 0.2544, 0.285, 0.9968], ["S", 0.255, 0.2852, 0.1173], ["Mo", 0.7553, 0.9522, 0.0575], ["S", 0.4212, 0.618, 0.997], ["S", 0.4205, 0.6169, 0.1174], ["Mo", 0.5866, 0.117, 0.0572], ["S", 0.2533, 0.7827, 0.998], ["S", 0.254, 0.7838, 0.118], ["Mo", 0.7539, 0.4518, 0.0576], ["S", 0.4186, 0.1153, 0.9972], ["S", 0.4205, 0.1179, 0.1174], ["Mo", 0.9208, 0.7845, 0.0578], ["S", 0.5881, 0.4519, 0.9971], ["S", 0.5868, 0.451, 0.1173], ["Mo", 0.9211, 0.2845, 0.0574], ["S", 0.589, 0.9506, 0.9979], ["S", 0.5869, 0.9509, 0.1171], ["B", 0.2019, 0.5122, 0.8365], ["O", 0.4858, 0.8009, 0.6895], ["N", 0.7676, 0.0838, 0.228], ["O", 0.3992, 0.7602, 0.4816], ["N", 0.6147, 0.9996, 0.5467], ["O", 0.9341, 0.8949, 0.3571], ["Hf", 0.3633, 0.8794, 0.6653], ["N", 0.453, 0.0251, 0.6053], ["N", 0.336, 0.5915, 0.2508], ["B", 0.5631, 0.7424, 0.3452], ["N", 0.2405, 0.5204, 0.5982], ["O", 0.7501, 0.8224, 0.4195], ["N", 0.0551, 0.396, 0.8384], ["O", 0.1759, 0.7057, 0.6659], ["B", 0.417, 0.6452, 0.4839], ["O", 0.8266, 0.3422, 0.7616], ["O", 0.7707, 0.6218, 0.5532], ["B", 0.5988, 0.0738, 0.59], ["O", 0.7194, 0.0128, 0.8611], ["Hf", 0.1631, 0.6287, 0.4608], ["B", 0.393, 0.0492, 0.7457], ["O", 0.4411, 0.6512, 0.358], ["B", 0.6596, 0.5491, 0.5865], ["B", 0.4743, 0.1634, 0.4597], ["B", 0.8632, 0.5911, 0.3882], ["N", 0.6954, 0.8356, 0.3305], ["B", 0.2144, 0.3848, 0.6087], ["B", 0.8375, 0.4259, 0.7217], ["O", 0.6233, 0.4189, 0.604], ["O", 0.9756, 0.5364, 0.4931], ["O", 0.1363, 0.0802, 0.4084], ["B", 0.6982, 0.9498, 0.5341], ["B", 0.8357, 0.6992, 0.8012], ["Hf", 0.6336, 0.255, 0.3477], ["O", 0.9838, 0.8386, 0.5141], ["B", 0.2667, 0.3877, 0.4671], ["Hf", 0.9793, 0.657, 0.5483], ["O", 0.7927, 0.7367, 0.2328], ["Hf", 0.7537, 0.7159, 0.4806], ["O", 0.6997, 0.1913, 0.6141], ["O", 0.3979, 0.761, 0.5966], ["N", 0.7319, 0.7232, 0.7783], ["O", 0.3685, 0.2074, 0.639], ["O", 0.5848, 0.6139, 0.6007], ["O", 0.7702, 0.8947, 0.5225], ["B", 0.7499, 0.3883, 0.2553], ["O", 0.4381, 0.1465, 0.3202], ["O", 0.4223, 0.2448, 0.8892], ["B", 0.693, 0.5955, 0.2389], ["B", 0.0308, 0.7571, 0.8589], ["O", 0.2893, 0.5151, 0.797], ["O", 0.9868, 0.0193, 0.2648], ["Hf", 0.4426, 0.6245, 0.6395], ["O", 0.0782, 0.0832, 0.4973], ["B", 0.0346, 0.6108, 0.6633], ["O", 0.9162, 0.1488, 0.8098], ["B", 0.5967, 0.9902, 0.8757], ["B", 0.9436, 0.9371, 0.6757], ["O", 0.1825, 0.8176, 0.4541], ["B", 0.6467, 0.4086, 0.4265], ["B", 0.7975, 0.1781, 0.2684], ["N", 0.5268, 0.0859, 0.7178], ["N", 0.5455, 0.5555, 0.2432], ["O", 0.1568, 0.1011, 0.7369], ["Hf", 0.6233, 0.5086, 0.7496], ["O", 0.5398, 0.607, 0.7065], ["B", 0.1183, 0.1444, 0.4508], ["O", 0.568, 0.7826, 0.2269], ["N", 0.4735, 0.9641, 0.8895], ["O", 0.0775, 0.5458, 0.2976], ["O", 0.8017, 0.8642, 0.6747], ["N", 0.731, 0.4901, 0.2431], ["N", 0.1482, 0.5822, 0.3854], ["B", 0.0265, 0.9733, 0.5304], ["O", 0.392, 0.0825, 0.7962], ["B", 0.0877, 0.9801, 0.2655], ["O", 0.9519, 0.7945, 0.8277], ["O", 0.4272, 0.3426, 0.7142], ["N", 0.7461, 0.4549, 0.3837], ["B", 0.6194, 0.0616, 0.7434], ["O", 0.1404, 0.3, 0.7189], ["B", 0.3018, 0.0491, 0.323], ["B", 0.4667, 0.3351, 0.8528], ["Hf", 0.0487, 0.1283, 0.3378], ["O", 0.9807, 0.6547, 0.3543], ["O", 0.3787, 0.3708, 0.476], ["Hf", 0.6627, 0.8114, 0.7287], ["N", 0.1948, 0.717, 0.5523], ["B", 0.099, 0.1674, 0.7062], ["O", 0.1818, 0.325, 0.3293], ["N", 0.2564, 0.6187, 0.8737], ["N", 0.6364, 0.4993, 0.4619], ["Hf", 0.239, 0.5227, 0.3221], ["B", 0.8231, 0.1371, 0.3633], ["Hf", 0.387, 0.899, 0.534], ["O", 0.2013, 0.075, 0.2965], ["O", 0.709, 0.4098, 0.702], ["Hf", 0.2841, 0.3446, 0.7755], ["O", 0.7036, 0.1359, 0.3744], ["B", 0.798, 0.8528, 0.3713], ["N", 0.7548, 0.2798, 0.2792], ["O", 0.2798, 0.5197, 0.4743], ["N", 0.1609, 0.8658, 0.8804], ["O", 0.8693, 0.1521, 0.3106], ["N", 0.4918, 0.4116, 0.8113], ["O", 0.3237, 0.3988, 0.6441], ["B", 0.7801, 0.0621, 0.8123], ["B", 0.1507, 0.9779, 0.717], ["O", 0.0229, 0.8822, 0.6951], ["O", 0.0828, 0.8671, 0.2444], ["N", 0.5309, 0.6278, 0.4913], ["O", 0.1465, 0.2822, 0.4482], ["N", 0.0166, 0.0876, 0.663], ["O", 0.9128, 0.1207, 0.3933], ["Hf", 0.3519, 0.0381, 0.8682], ["O", 0.1216, 0.2549, 0.5907], ["Hf", 0.5726, 0.251, 0.6462], ["O", 0.9601, 0.5936, 0.6196], ["Hf", 0.758, 0.8937, 0.2527], ["B", 0.065, 0.5905, 0.3449], ["B", 0.37, 0.3113, 0.6653], ["O", 0.9862, 0.6191, 0.8687], ["B", 0.5112, 0.4919, 0.4778], ["N", 0.2718, 0.9651, 0.7162], ["B", 0.0569, 0.1206, 0.6105], ["B", 0.4805, 0.6415, 0.2384], ["O", 0.8883, 0.6878, 0.4269], ["O", 0.1533, 0.2389, 0.8305], ["O", 0.8078, 0.5605, 0.7926], ["N", 0.5483, 0.2564, 0.4244], ["O", 0.4059, 0.0674, 0.4923], ["O", 0.2434, 0.9306, 0.3515], ["N", 0.6887, 0.007, 0.767], ["B", 0.0403, 0.2619, 0.8286], ["O", 0.9679, 0.5269, 0.7056], ["Hf", 0.085, 0.8618, 0.4004], ["O", 0.7312, 0.299, 0.8713], ["O", 0.0254, 0.002, 0.5815], ["Hf", 0.8892, 0.438, 0.8309], ["B", 0.2568, 0.6515, 0.5823], ["H", 0.9868, 0.7987, 0.2335], ["H", 0.3031, 0.6542, 0.2344], ["H", 0.4795, 0.4512, 0.2478], ["H", 0.7088, 0.0888, 0.1991], ["H", 0.7257, 0.294, 0.9084], ["H", 0.1929, 0.6213, 0.901], ["H", 0.3526, 0.7044, 0.8727], ["H", 0.1937, 0.8141, 0.9045]]}, "definitions": "The barrier for holes is the channel's valence edge less the insulator's, and that for electrons is the insulator's conduction edge less the channel's. By our own rule, the glass's valence edge passes over one filled level for every 20 anions, which in oxides usually puts it 0.2 to 0.7 eV under the highest, and with nitrogen can put it further. Its conduction edge passes over up to as many empty levels that are spread over fewer than ten atoms.", "run_times": ["r²SCAN and HSE06 on the channel in our DFT code, 2 runs (3 to 12 atoms): 8 to 30 s each on 16 vCPUs (AMD EPYC, Intel Xeon).", "melt, quench and vibrations of the glass with PET-MAD, 6 runs (122 atoms): 2,668 to 2,915 s each on 4 vCPUs (AMD EPYC).", "r²SCAN relaxation of the glass in our DFT code, 6 runs (122 atoms): 206 to 900 s each on 16 vCPUs (AMD EPYC).", "levels of the glass in our DFT code, once with HSE06 and twice with dielectric-dependent PBE0, 6 runs (122 atoms): 377 to 585 s each on 16 vCPUs (AMD EPYC, Intel Xeon).", "melt and quench of the film with PET-MAD, 16 runs (148 atoms): 1,436 to 3,678 s each on 4 vCPUs (AMD EPYC, Intel Xeon).", "relaxation of the sheet on the film with PET-MAD and D3, 16 runs (184 atoms): 449 to 815 s each on 4 vCPUs (AMD EPYC).", "r²SCAN+rVV10 relaxation of the stack in our DFT code, 16 runs (184 atoms): 86 to 371 s each on 16 vCPUs (AMD EPYC, Intel Xeon)."]}